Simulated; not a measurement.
{"formula": "LaAuAl2", "space_group": "Cmcm", "property": "orbital make-up of the electronic states", "method": {"name": "r²SCAN, with Löwdin's projections of the states", "program": "our DFT code", "known_error": "In our tests on 61 crystals, our DFT code and VASP agreed within 0.05 eV on a centre and 1 point on a share nine times in ten, but another choice of orbitals often changes a share by 10 to 60% of itself, and typically moves a centre by 0.1 eV, or by 0.3 for an early metal's d and 0.7 for a metal's p."}, "notes": ["Our DFT code projects the states on free atoms' orbitals, made orthogonal by Löwdin's method, and our own script averages over energy, so counts and shares are approximate.", "A shell's centre is the mean energy of the middle 80% of its filled states, over all its element's atoms, and its marks are the means around their 10% and 90% points. Its count includes its share of the bonds, so a formally empty shell has one too.", "Energies are from the Fermi level, and states are counted down to −12 eV, or −17 for La 5d and Al 3p. A shell may have gaps between its marks, so its centre is a mean and needn't be a level. Weight in a distant band can pull a mark far out, and the centre too.", "Densities of states are of both spins, and are converged to about 5%, except beside narrow peaks and in dips. Those at the Fermi level are averaged over about 0.1 eV, so beside a steep edge they take in its tail.", "The rest of the states lies in shells that aren't named, such as most elements' outer s, or in no orbital, as between the atoms. Most metals' empty p shells aren't projected on, so their neighbours' counts and shares take in part of that weight.", "The d shell of La is wide enough to take in part of the neighbours' states, so its weight in the filled states and at the Fermi level can be too high.", "The f shell of La is empty in the free atom, so its count is mixed in from other states, and its weight in the filled states and at the Fermi level depends much on the projection.", "These states are calculated without spin–orbit coupling, which would split Au 5d."], "values": {"filled_shells": {"La 5d": {"electrons_per_atom": 2.4, "centre_eV": -2.7, "lower_mark_eV": -6.6, "upper_mark_eV": -0.6}, "La 4f": {"electrons_per_atom": 0.2, "centre_eV": -2.16, "lower_mark_eV": -5.7, "upper_mark_eV": -0.4}, "Au 5d": {"electrons_per_atom": 9.5, "centre_eV": -5.64, "lower_mark_eV": -6.5, "upper_mark_eV": -4.5}, "Al 3p": {"electrons_per_atom": 2.2, "centre_eV": -3.01, "lower_mark_eV": -6.7, "upper_mark_eV": -0.8}}, "states_at_the_fermi_level_per_eV_per_atom": 0.22, "mean_states_per_eV_per_atom_in_ranges_from_the_fermi_level": {"−1.5 to 0 eV": 0.44, "−0.3 to 0 eV": 0.18, "0 to 0.3 eV": 0.32, "0 to 1.5 eV": 0.58}, "shares_at_the_fermi_level_percent": {"La 5d": 43, "Al 3p": 32, "La 4f": 6, "Au 5d": 5, "the rest": 14}, "states_at_the_fermi_level_per_eV_per_atom_of_its_element": {"La 5d": 0.38, "La 4f": 0.055, "Au 5d": 0.047, "Al 3p": 0.14}}, "structure": {"cell": {"a": 4.615, "b": 10.687, "c": 6.879}, "sites": [["La", "4c", 0, 0.0821, 0.25], ["Au", "4c", 0, 0.7916, 0.25], ["Al", "8f", 0, 0.3694, 0.0552]], "relaxed_in": "r²SCAN", "starting_structure": "a calculated one from the Alexandria database"}, "ground_state": {"method": "r²SCAN", "program": "our DFT code", "energy_above_hull_meV_per_atom": 87, "magnetic_order": "none"}, "notes_on_the_results": {"notes": ["Within 1.5 eV of the Fermi level the density of states, per eV and atom and averaged over about 0.1 eV, is highest (0.82) at the upper end of that range. Within 1.5 eV of the Fermi level it is lowest (0.17) at −0.25 eV."]}, "run_times": {"this_property": ["Our DFT code, r²SCAN single point with density of states (8 atoms, 405 k-points, 2,560-point k-mesh for the density of states): 24 s on 16 vCPUs (AMD EPYC)."]}}